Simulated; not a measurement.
{"material": "amorphous Hf₉₁Si₉ oxynitride with 22% N", "nominal_atomic_percent": {"Hf": 32.48, "N": 14.15, "O": 50.16, "Si": 3.21}, "how_its_cells_were_made": "The learned potential PET-MAD-S 1.6 cooled 6 melts of about 99 atoms (starting temperature 4300 to 4500 K) at 96 to 290 K/ps, with its pressure corrected to DFT's, to 45% of their starting temperature, and then to 300 K in a few ps. VASP, in r²SCAN+rVV10 without spin, then relaxed each glass's atoms and volume at 0 K. Springs kept the hot anions from pairing. So fast a quench leaves more disorder than a real glass has, and the composition may really crystallise or unmix.", "cell": "Number 3 of 6. One cell's values scatter about the glass's.", "atoms_in_the_cell": {"Hf": 32, "N": 14, "O": 49, "Si": 3}, "structure": {"method": "A learned potential's quench, last relaxed in r²SCAN+rVV10 by our DFT code.", "cubic_cell_side_angstrom": 10.757, "positions_angstrom": {"Hf": [[3.68, 0.86, 2.1], [1.71, 9.34, 4.45], [3.56, 4.5, 2.82], [8.91, 2.37, 1.53], [8.74, 4.42, 9.5], [1.12, 5.81, 5.01], [5.94, 6.09, 1.01], [6.13, 2.87, 0.31], [9.31, 3.59, 4.99], [9.23, 6.56, 1.38], [7.51, 9.75, 1.49], [3.82, 3.78, 6.25], [6.51, 5.99, 4.34], [9.2, 0.64, 9.6], [3.27, 4.06, 10.07], [4.6, 0.48, 9.53], [1.53, 1.34, 10.26], [4.19, 0.63, 5.64], [7.14, 2.38, 7.57], [9.59, 0.65, 6.32], [1.44, 10.14, 7.7], [10.71, 7.06, 9.19], [3.22, 7.44, 9.3], [0.59, 3.89, 1.93], [5.64, 5.81, 7.97], [5.04, 8.89, 7.3], [0.13, 10.0, 1.67], [7.82, 8.22, 9.32], [0.49, 3.28, 7.63], [6.4, 2.46, 4.14], [1.65, 6.89, 1.35], [1.38, 1.91, 4.3]], "N": [[1.67, 3.2, 9.34], [8.77, 6.56, 10.09], [6.56, 7.65, 7.9], [6.92, 2.32, 2.1], [10.04, 3.02, 3.21], [10.75, 2.33, 5.75], [5.05, 6.27, 2.96], [2.79, 2.09, 5.95], [8.37, 2.43, 10.24], [0.14, 1.07, 8.24], [3.87, 2.04, 0.09], [3.69, 7.82, 1.18], [6.44, 8.08, 0.56], [4.47, 9.08, 9.53]], "O": [[5.85, 9.65, 5.62], [3.92, 7.16, 7.51], [7.34, 7.66, 4.8], [5.12, 10.4, 0.94], [6.93, 9.84, 3.32], [7.98, 1.95, 5.47], [3.05, 9.78, 6.41], [4.77, 4.26, 1.16], [1.72, 4.15, 3.88], [8.18, 0.66, 7.83], [0.51, 10.28, 5.93], [5.35, 5.49, 5.99], [1.53, 8.35, 8.57], [2.72, 0.36, 8.9], [6.01, 1.92, 9.23], [2.77, 0.34, 4.03], [9.58, 8.61, 8.48], [4.68, 6.02, 9.89], [0.15, 5.96, 2.44], [7.43, 4.24, 4.43], [1.83, 6.21, 10.03], [4.2, 4.14, 8.2], [6.95, 4.66, 10.73], [9.08, 8.6, 1.84], [4.72, 3.73, 4.21], [5.54, 2.37, 6.23], [9.06, 0.38, 1.4], [2.13, 0.03, 1.2], [1.19, 8.53, 2.62], [7.56, 6.03, 2.32], [1.3, 7.68, 5.44], [2.3, 4.83, 1.17], [2.62, 6.4, 3.26], [0.15, 7.74, 0.36], [8.55, 9.97, 5.4], [9.67, 4.46, 0.77], [7.69, 10.11, 10.13], [9.13, 3.23, 7.64], [0.26, 2.19, 0.86], [3.7, 8.72, 3.9], [0.38, 0.18, 3.42], [5.05, 0.17, 7.6], [0.13, 10.49, 10.43], [7.05, 4.39, 8.16], [2.62, 2.51, 2.52], [10.48, 5.13, 8.55], [1.94, 4.73, 6.5], [10.05, 5.36, 5.4], [5.05, 1.04, 3.78]], "Si": [[7.23, 9.29, 4.81], [3.87, 7.49, 2.93], [4.9, 8.81, 0.4]]}}, "density": {"method": "The volume that VASP's r²SCAN+rVV10 gave after the learned potential's quench.", "known_error": "It was 4% from the measured density (root mean square) in 45 oxide glasses and dense films.", "g_per_cm3": 9.04}, "thermal_conductivity": {"method": "Calculated by the harmonic theory of Allen and Feldman, in r²SCAN+rVV10 without spin, by our plane-wave PAW DFT code. That relaxed the cell's atoms again at its volume, to 0.003 eV/Å, and found its force constants by perturbation theory, at 500 eV and Γ. They were interpolated to 4×4×4 wavevectors, with the long-ranged forces of the Born charges. A mode's diffusivity sums its couplings to the others by the heat flux, and we gave that sum's delta function a Gaussian's standard deviation of 1.2 meV, which is four spacings of the lower half of the modes. The modes have Bose–Einstein statistics, and the structure is frozen at every temperature. Anharmonicity, the long free paths of sound waves, any electrons' heat and a film's interfaces are left out.", "known_error": "It usually reads low, and it failed its check on films. For about 55 bulk oxide glasses at room temperature, it gave a median 0.8 of the measured value, and 0.65 to 1.1 for eight in ten. About a quarter of those were measured as diffusivities, which we multiplied by our own heat capacities. For 19 oxide and nitride films the median was 0.8 too, but that range was 0.5 to 1.6, and it predicted the changes between one laboratory's films no better than assuming none. In–Zn and In–Ga–Zn oxides read 0.45 to 0.75, and no oxide of Hf or Zr could be checked. Other temperatures are nearly unchecked, and the cold values can be much lower still, as Si₃N₄'s was at 100 K.", "at_300_k_w_per_m_k": 0.756, "along_x_y_and_z_at_300_k_w_per_m_k": [0.812, 0.749, 0.706], "by_temperature_w_per_m_k": {"100 K": 0.389, "150 K": 0.522, "200 K": 0.624, "250 K": 0.7, "300 K": 0.756, "400 K": 0.826, "500 K": 0.866, "600 K": 0.891}}, "dielectric_response": {"method": "Perturbation theory in r²SCAN+rVV10 by our DFT code, on a shifted 2×2×2 mesh, with the ions' part from the harmonic modes at Γ. One soft mode can dominate that part in a cell.", "known_error": "These weren't themselves checked against measurements. In 356 oxide cells both constants were a median 2% above those of a method in VASP, whose static constant erred by about 25% against measured oxides. That one was 1.6 to 1.8 times too high for five of nine films with much La or Zr, and only 0.4 to 0.6 of the four highest measured constants, those of Nb₂O₅, SrTa₂O₆, LaLuO₃ and a bismuth borate.", "electronic_dielectric_constant": 4.76, "static_dielectric_constant": 19.7, "mean_born_charges_e": {"Hf": 4.84, "N": -3.02, "O": -2.51, "Si": 3.54}}, "notes_on_the_results": {"remarks": ["1 of the 6 melts showed Bragg peaks at first, and ended amorphous only when cooled again, faster."]}, "run_times": ["r²SCAN+rVV10 relaxation, perturbation theory with a field and Allen–Feldman sums in our DFT code (98 atoms): 885 s on 16 vCPUs (AMD EPYC)."]}